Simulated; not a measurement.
{"formula": "La3RhSn3", "space_group": "C2/m", "property": "orbital make-up of the electronic states", "method": {"name": "r²SCAN, with Löwdin's projections of the states", "program": "our DFT code", "known_error": "In our tests on 61 crystals, our DFT code and VASP agreed within 0.05 eV on a centre and 1 point on a share nine times in ten, but another choice of orbitals often changes a share by 10 to 60% of itself, and typically moves a centre by 0.1 eV, or by 0.3 for an early metal's d and 0.7 for a metal's p."}, "notes": ["Our DFT code projects the states on free atoms' orbitals, made orthogonal by Löwdin's method, and our own script averages over energy, so counts and shares are approximate.", "A shell's centre is the mean energy of the middle 80% of its filled states, over all its element's atoms, and its marks are the means around their 10% and 90% points. Its count includes its share of the bonds, so a formally empty shell has one too.", "Energies are from the Fermi level, and states are counted down to −12 eV, or −17 for La 5d, Sn 5s and Sn 5p. A shell may have gaps between its marks, so its centre is a mean and needn't be a level. Weight in a distant band can pull a mark far out, and the centre too.", "Densities of states are of both spins, and are converged to about 5%, except beside narrow peaks and in dips. Those at the Fermi level are averaged over about 0.1 eV, so beside a steep edge they take in its tail.", "The rest of the states lies in shells that aren't named, such as most elements' outer s, or in no orbital, as between the atoms. Most metals' empty p shells aren't projected on, so their neighbours' counts and shares take in part of that weight.", "The d shell of La is wide enough to take in part of the neighbours' states, so its weight in the filled states and at the Fermi level can be too high.", "The f shell of La is empty in the free atom, so its count is mixed in from other states, and its weight in the filled states and at the Fermi level depends much on the projection.", "These states are calculated without spin–orbit coupling, which would split Sn 5p.", "The remaining notes are on the crystal's structure and ground state.", "r²SCAN can give a metal moments that are too large, or that the real one lacks, and can choose the wrong order."], "caution": "The crystal's structure or ground state is in some doubt; see the notes after the results.", "structure": {"cell": {"a": 11.664, "b": 4.684, "c": 15.613, "beta": 109.58}, "sites": [["La", "4i", 0.0226, 0, 0.3839], ["La", "4i", 0.1017, 0, 0.9219], ["La", "4i", 0.2448, 0, 0.2427], ["Rh", "4i", 0.2478, 0, 0.6141], ["Sn", "4i", 0.3448, 0, 0.466], ["Sn", "4i", 0.383, 0, 0.9222], ["Sn", "4i", 0.4629, 0, 0.7606]], "relaxed_in": "r²SCAN", "starting_structure": "a calculated one from the Alexandria database"}, "values": {"filled_shells": {"La 5d": {"electrons_per_atom": 2.1, "centre_eV": -1.84, "lower_mark_eV": -5.9, "upper_mark_eV": -0.3}, "La 4f": {"electrons_per_atom": 0.1, "centre_eV": -1.43, "lower_mark_eV": -4.0, "upper_mark_eV": -0.2}, "Rh 4d": {"electrons_per_atom": 8.4, "centre_eV": -2.12, "lower_mark_eV": -3.2, "upper_mark_eV": -1.0}, "Sn 5s": {"electrons_per_atom": 1.3, "centre_eV": -7.35, "lower_mark_eV": -8.7, "upper_mark_eV": -4.5}, "Sn 5p": {"electrons_per_atom": 2.7, "centre_eV": -2.17, "lower_mark_eV": -4.3, "upper_mark_eV": -0.6}}, "states_at_the_fermi_level_per_eV_per_atom": 0.6, "mean_states_per_eV_per_atom_in_ranges_from_the_fermi_level": {"−1.5 to 0 eV": 0.76, "−0.3 to 0 eV": 0.62, "0 to 0.3 eV": 0.71, "0 to 1.5 eV": 0.74}, "shares_at_the_fermi_level_percent": {"La 5d": 49, "Sn 5p": 24, "Rh 4d": 15, "La 4f": 5, "Sn 5s": 1, "the rest": 7}, "states_at_the_fermi_level_per_eV_per_atom_of_its_element": {"La 5d": 0.68, "La 4f": 0.066, "Rh 4d": 0.61, "Sn 5s": 0.021, "Sn 5p": 0.34}}, "ground_state": {"method": "r²SCAN", "program": "our DFT code", "energy_above_hull_meV_per_atom": 33, "magnetic_order": "antiferromagnetic", "kind_of_order_is_decided_in_this_method": false}, "notes_on_the_results": {"notes": ["Within 1.5 eV of the Fermi level the density of states, per eV and atom and averaged over about 0.1 eV, is highest (1.36) at the upper end of that range. Within 1.5 eV of the Fermi level it is lowest (0.48) at +0.80 eV.", "The remaining notes are on the crystal's structure and ground state.", "The magnetic order is undecided, since the lowest states are too close to rank with confidence."]}, "run_times": {"this_property": ["Our DFT code, r²SCAN single point with density of states (28 atoms, 192 k-points, 675-point k-mesh for the density of states, spin-polarised): 13 min on 16 vCPUs (AMD EPYC)."]}}